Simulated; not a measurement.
{"formula": "SrCa2Sc6O12", "space_group": "P-3", "property": "orbital make-up of the electronic states", "method": {"name": "r²SCAN, with Löwdin's projections of the states", "program": "our DFT code", "known_error": "In our tests on 61 crystals, our DFT code and VASP agreed within 0.05 eV on a centre and 1 point on a share nine times in ten, but another choice of orbitals often changes a share by 10 to 60% of itself, and typically moves a centre by 0.1 eV, or by 0.3 for an early metal's d and 0.7 for a metal's p."}, "notes": ["Our DFT code projects the states on free atoms' orbitals, made orthogonal by Löwdin's method, and our own script averages over energy, so counts and shares are approximate.", "A shell's centre is the mean energy of the middle 80% of its filled states, over all its element's atoms, and its marks are the means around their 10% and 90% points. Its count includes its share of the bonds, so a formally empty shell has one too.", "What a shell has below the lowest energy that is counted, as in the 2s bands of N, O and F, is left out, so its count can be short.", "Energies are from the valence-band top, and states are counted down to −12 eV. A shell may have gaps between its marks, so its centre is a mean and needn't be a level. Weight in a distant band can pull a mark far out, and the centre too.", "The shares of the highest filled and the lowest empty state are means over any states that are degenerate with them. Those within 0.3 eV can differ, since a flatter band nearby can outweigh that state.", "The rest of the states lies in shells that aren't named, such as most elements' outer s, or in no orbital, as between the atoms. Most metals' empty p shells aren't projected on, so their neighbours' counts and shares take in part of that weight.", "The empty d shells of Sr and Ca are projected on for the shares, and not for the counts.", "The d shells of Sr, Ca and Sc are wide enough to take in part of the neighbours' states, so their weight in the filled states can be too high.", "The remaining notes are on the crystal's structure and ground state.", "The gap in r²SCAN is typically 20 to 30% too narrow, by our tests."], "structure": {"cell": {"a": 9.632, "c": 3.164}, "sites": [["Sr", "1a", 0, 0, 0], ["Ca", "2d", "1/3", "2/3", 0.2483], ["Sc", "6g", 0.002, 0.3501, 0.2552], ["O", "6g", 0.1078, 0.8099, 0.2467], ["O", "6g", 0.1275, 0.525, 0.7498]], "relaxed_in": "r²SCAN", "starting_structure": "a calculated one from the Materials Project"}, "values": {"filled_shells": {"Sc 3d": {"electrons_per_atom": 1.2, "centre_eV": -2.25, "lower_mark_eV": -3.2, "upper_mark_eV": -1.0}, "O 2p": {"electrons_per_atom": 5.1, "centre_eV": -1.71, "lower_mark_eV": -3.0, "upper_mark_eV": -0.5}}, "shares_within_0.3_eV_of_the_valence_band_top_percent": {"O 2p": 95, "Sc 3d": 2, "Ca 3d": 2, "the rest": 2}, "shares_within_0.3_eV_of_the_conduction_band_bottom_percent": {"Sr 4d": 76, "O 2p": 5, "Sc 3d": 2, "the rest": 16}, "shares_of_the_highest_filled_state_percent": {"O 2p": 96, "Ca 3d": 2, "Sc 3d": 1, "the rest": 2}, "shares_of_the_lowest_empty_state_percent": {"Sr 4d": 75, "O 2p": 5, "Sc 3d": 2, "Ca 3d": 1, "the rest": 18}}, "ground_state": {"method": "r²SCAN", "program": "our DFT code", "energy_above_hull_meV_per_atom": 30, "magnetic_order": "none"}, "run_times": {"this_property": ["Our DFT code, r²SCAN single point with density of states, 2 runs (21 atoms, 72 k-points, 882-point k-mesh for the density of states): 28 s each on 16 vCPUs (AMD EPYC).", "Of these, the runs added for the analysis of the shells (methods run: r²SCAN) used 7.5 vCPU-minutes.", "Of these, the runs added for the analysis of the band edges (methods run: r²SCAN) used 7.5 vCPU-minutes.", "A calculation may also rest on runs that weren't added for it."]}}